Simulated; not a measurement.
{"property": "cleavage", "host": "NiGe", "host_structure": "MnP-type", "plane": "(1 0 1)", "series": ["The cleavage of MnP-type NiGe", "The cleavage of MnP-type crystals on (1 0 1)"], "definition": "The work of separation is the energy to part the crystal at a cut, per unit area, and so is the sum of the two new faces' energies. The rigid one moves the two sides apart with no atom relaxed, and the traction is its slope with the opening. The cut is the one with the lowest relaxed work that was found in the plane's own cell, and the lowest work also counts any wider cell that was searched. Griffith's toughness is the stress intensity at which a sharp mode-I crack on this plane releases the lowest work, by anisotropic elasticity in plane strain. It is given as a range over the directions of the crack's front. It leaves out lattice trapping and plastic flow, so a ductile metal's real toughness is far higher. The z axis is the plane's normal, so a slab's upper face is (1 0 1).", "method": "r²SCAN in VASP 6.6.1 (a patched build), on 32 atoms that are 15.7 Å thick, in a cell of 3.45 × 7.86 Å, with about 12.5 Å of vacuum once they're apart. The learned potential PET-MAD ranked 21 cuts of the plane's own cell, and searched the lowest for other forms, in 134 relaxations from shakes and bursts of heat. It searched 3 doubled cells likewise, for reconstructions and stepped cuts, in 1270 more. r²SCAN then relaxed the starts that are listed, and every value and structure here is DFT's. No atom was added or removed, and a reconstruction of a longer period would be missed. Proposed forms in which a layer peels off were left out, since in a metastable crystal they begin another phase. So were clean faces on which the search's heat or hard shakes had put an atom on another element's site, or sunk one metal below another, which takes diffusion. The slab's middle, with 8 of its atoms, was held as in the crystal. The rest was relaxed on 20 k-points, and the energy is on 54 k-points, with Methfessel–Paxton smearing of 0.2 eV and, where its faces differ, a dipole correction. A relaxation had that only if the slab has a gap and its two vacuum levels differ by over 1 eV. The closed cell has the same points in the plane, and its cut was opened by lengthening its third vector, with fewer points along that as it opens, which can move the curve's tail by up to 3% of the work. All values are from plane waves to 600 eV and the PAW datasets Ni_sv_GW and Ge_d_GW. Stresses were corrected for the basis's Pulay stress. Moments, parallel on each face, were tried on any d elements among the atoms that lose bonds. A magnetic state is given if it's over 4 meV lower, so where moments are just setting in, a traction can be too high by a few per cent of the peak. PBEsol, RPBE and r²SCAN+rVV10 repeated the key energies, and the traction at r²SCAN's peak, as single points on its structures, strained to their own lattices, but for r²SCAN+rVV10, which is on r²SCAN's. The other functionals had the starting moments of r²SCAN's magnetic states, and tried no others. Bader's charges are from critic2. Neighbours are listed out to 2.84 Å, or to 1.22 times the nearest one's distance if that is more, and gaps are those on the k-mesh. There is no spin–orbit coupling, zero-point motion or temperature.", "known_errors": "The main method missed its check against published measurements, most of them taken from abstracts or at second hand: Griffith's toughness was off by 64% (1.3 MPa√m) at the median of 12 measured planes of metallic crystals, and too low in 9, as plastic flow adds to the real one, and the order was right in 60% of the pairs whose measurements differ by over 30%. The plane of lowest toughness was one that is seen to cleave most readily in 36 of 47 crystals. In a sample of planes, a finer k-mesh or a thicker slab moved the work by under 1%, but by 3% where a face reconstructs deeply. Single points in a second code, our DFT code, on the same structures gave most works within 2%, and all within about 4%. With dispersion a slab still attracts its images: twice the vacuum raised such functionals' works by up to 0.013 J/m², which is 3% of a layered crystal's. A harder search of the wider cells was then added wherever a wider form competes, except in metallic elements, but such a plane may have a still lower one. The traction is that of the cut of the lowest rigid work, and on the learned potential another cut's peak is over 10% lower in 4% of planes.", "rigid_work_of_separation_J_per_m2": {"r2SCAN": 3.18, "PBEsol": 3.36, "RPBE": 2.4, "r2SCAN+rVV10": 3.75}, "relaxed_work_of_separation_J_per_m2": {"r2SCAN": 2.93, "PBEsol": 3.13, "RPBE": 2.17, "r2SCAN+rVV10": 3.49}, "relaxed_work_of_separation_in_a_wider_cell_J_per_m2": {"r2SCAN": 2.91, "PBEsol": 3.1, "RPBE": 2.16, "r2SCAN+rVV10": 3.48}, "agreement_on_the_lowest_work": "The methods span 1.32 J/m², or 45% of their mean size.", "peak_traction_GPa": {"r2SCAN": 24.2, "PBEsol": 24.7, "RPBE": 19.3, "r2SCAN+rVV10": 25.8}, "agreement_on_the_traction": "The methods span 6.5 GPa, or 28% of their mean size.", "opening_at_the_peak_r2SCAN_ang": 0.6, "Griffith_toughness_r2SCAN_MPa_sqrt_m": [0.79, 0.82], "stiffness_along_the_normal_r2SCAN_GPa": 283, "cut": {"bonds_broken_in_the_cell": "4 Ni–Ge of 2.39 Å, 2 Ni–Ge of 2.49 Å, 2 Ni–Ni of 2.74 Å", "outermost_atoms": "1 Ge on both faces", "gap_between_its_atomic_planes_ang": 0.81, "bonds_broken_per_nm2": 29.5, "rigid_work_per_broken_bond_r2SCAN_eV": 0.67}, "perfect_crystal_r2SCAN": {"space_group": "Pnma (62)", "conventional_cell_to_which_the_indices_refer": {"a_ang": 5.311, "b_ang": 3.453, "c_ang": 5.795}, "atoms": [{"element": "Ge", "neighbours_ang": "1 Ni at 2.324, 2 Ni at 2.389, 2 Ni at 2.444, 1 Ni at 2.486", "bader_charge_e": 0.17}, {"element": "Ni", "neighbours_ang": "1 Ge at 2.324, 2 Ge at 2.389, 2 Ge at 2.444, 1 Ge at 2.486, 2 Ni at 2.739, 2 Ni at 2.817", "bader_charge_e": -0.17}]}, "rigid_opening_r2SCAN": {"columns": ["opening_ang", "energy_J_per_m2", "traction_GPa"], "rows": ["0 | 0.0 | -0.3", "0.15 | 0.1 | 12.7", "0.3 | 0.348 | 19.7", "0.45 | 0.674 | 23.1", "0.6 | 1.031 | 24.2", "0.8 | 1.5 | 22.4", "1.05 | 2.004 | 17.7", "1.4 | 2.486 | 10.4", "1.9 | 2.833 | 4.53", "2.6 | 3.036 | 1.94", "3.6 | 3.134 | 0.53", "apart | 3.181 | –"]}, "starts_on_the_coarser_mesh_r2SCAN": [{"start": "the rigid cut", "work_J_per_m2": 3.02}, {"start": "the rigid cut", "cut": {"bonds_broken_in_the_cell": "2 Ni–Ge of 2.32 Å, 4 Ni–Ge of 2.44 Å, 2 Ni–Ni of 2.74 Å, 4 Ni–Ni of 2.82 Å", "outermost_atoms": "2 Ni on both faces", "gap_between_its_atomic_planes_ang": 1.46}, "work_J_per_m2": 3.34}, {"start": "the potential's lowest", "work_J_per_m2": 2.93, "ended": "as the one given"}, {"start": "a shake of the best", "work_J_per_m2": 2.93}, {"start": "the potential's lowest", "cells": 2, "cut": "another, which is stepped", "work_J_per_m2": 2.91, "ended": "as the one given"}, {"start": "the potential's lowest", "cells": 2, "cut": "another, which is stepped", "work_J_per_m2": 2.94}], "relaxed_slab_r2SCAN": {"work_function_eV": 4.86, "outermost_atoms_of_either_face": [{"element": "Ge", "depth_ang": 0.0, "moved_outwards_ang": -0.19, "moved_sideways_ang": 1.84, "neighbours_ang": "1 Ni at 2.335, 2 Ni at 2.521, 1 Ge at 2.597, 2 Ni at 2.761", "bader_charge_e": 0.12}, {"element": "Ge", "depth_ang": 0.38, "moved_outwards_ang": 0.11, "moved_sideways_ang": 0.01, "neighbours_ang": "2 Ni at 2.359, 1 Ni at 2.379, 2 Ni at 2.484", "bader_charge_e": 0.11}, {"element": "Ni", "depth_ang": 0.65, "moved_outwards_ang": -0.06, "moved_sideways_ang": 0.07, "neighbours_ang": "1 Ge at 2.250, 1 Ge at 2.335, 2 Ge at 2.359, 1 Ni at 2.609, 2 Ni at 2.814", "bader_charge_e": -0.16}, {"element": "Ni", "depth_ang": 0.75, "moved_outwards_ang": -0.11, "moved_sideways_ang": 0.04, "neighbours_ang": "1 Ge at 2.379, 2 Ge at 2.407, 2 Ge at 2.521, 1 Ni at 2.598, 2 Ni at 2.786", "bader_charge_e": -0.1}, {"element": "Ni", "depth_ang": 2.06, "moved_outwards_ang": 0.03, "moved_sideways_ang": 0.02, "neighbours_ang": "1 Ge at 2.302, 2 Ge at 2.391, 1 Ge at 2.470, 2 Ge at 2.484, 1 Ni at 2.609, 3 Ni at 2.786", "bader_charge_e": -0.19}], "structure": {"cell_ang": [[3.453, 0.0, 0.0], [0.0, 7.86, 0.0], [0.0, 0.0, 27.3]], "atoms_ang": ["Ge -2.590 -5.640 6.438", "Ge -0.863 -1.810 6.820", "Ni -2.590 -3.396 7.084", "Ni -0.863 0.541 7.184", "Ni -2.590 -1.205 8.500", "Ni -0.863 2.769 8.521", "Ge -2.590 1.081 8.772", "Ge -2.590 4.328 9.330", "Ge -0.863 -1.452 10.135", "Ge -0.863 1.769 10.841", "Ni -2.590 0.097 10.962", "Ni -0.863 4.084 10.984", "Ni -2.590 2.407 12.447", "Ni -0.863 6.375 12.489", "Ge -2.590 4.727 12.591", "Ge -2.590 7.920 13.267", "Ge -0.863 2.161 14.080", "Ge -0.863 5.354 14.756", "Ni -2.590 3.706 14.858", "Ni -0.863 7.674 14.900", "Ni -2.590 5.997 16.363", "Ni -0.863 9.984 16.385", "Ge -2.590 8.312 16.506", "Ge -2.590 11.534 17.212", "Ge -0.863 5.753 18.017", "Ge -0.863 9.000 18.575", "Ni -2.590 7.312 18.826", "Ni -0.863 11.286 18.847", "Ni -2.590 9.540 20.163", "Ni -0.863 13.477 20.263", "Ge -2.590 11.891 20.527", "Ge -0.863 15.721 20.909"]}}, "slab_in_the_wider_cell_r2SCAN": {"cell": "6.91 × 7.86 Å", "sort": "a stepped cut, which shares the atoms otherwise between the sides", "work_function_eV": {"upper_face": 4.58, "lower_face": 4.73}, "outermost_atoms_of_the_upper_face": [{"element": "Ge", "depth_ang": 0.0, "neighbours_ang": "1 Ni at 2.348, 2 Ni at 2.480, 2 Ge at 2.667", "bader_charge_e": 0.18}, {"element": "Ge", "depth_ang": 0.61, "neighbours_ang": "1 Ni at 2.240, 1 Ni at 2.324, 1 Ni at 2.411, 1 Ni at 2.522, 1 Ni at 2.741, 1 Ge at 2.765", "bader_charge_e": 0.09}, {"element": "Ni", "depth_ang": 0.77, "neighbours_ang": "2 Ge at 2.240, 1 Ge at 2.348, 1 Ge at 2.429, 2 Ni at 2.449, 1 Ni at 2.511", "bader_charge_e": -0.14}, {"element": "Ge", "depth_ang": 1.25, "neighbours_ang": "1 Ni at 2.334, 2 Ni at 2.367, 2 Ni at 2.472, 1 Ge at 2.667", "bader_charge_e": 0.1}, {"element": "Ni", "depth_ang": 1.46, "neighbours_ang": "1 Ge at 2.282, 2 Ge at 2.366, 1 Ni at 2.511, 1 Ni at 2.694, 2 Ge at 2.741, 2 Ni at 2.781", "bader_charge_e": -0.1}], "outermost_atoms_of_the_lower_face": [{"element": "Ge", "depth_ang": 0.0, "neighbours_ang": "1 Ni at 2.294, 1 Ni at 2.363, 2 Ni at 2.381", "bader_charge_e": 0.14}, {"element": "Ge", "depth_ang": 0.57, "neighbours_ang": "1 Ni at 2.229, 2 Ni at 2.292, 2 Ni at 2.463", "bader_charge_e": 0.13}, {"element": "Ni", "depth_ang": 0.8, "neighbours_ang": "2 Ge at 2.294, 1 Ge at 2.310, 1 Ge at 2.381, 1 Ni at 2.593, 1 Ni at 2.659, 1 Ni at 2.723", "bader_charge_e": -0.13}, {"element": "Ge", "depth_ang": 0.82, "neighbours_ang": "2 Ni at 2.310, 2 Ni at 2.531, 1 Ni at 2.728", "bader_charge_e": 0.09}, {"element": "Ni", "depth_ang": 1.07, "neighbours_ang": "1 Ge at 2.229, 3 Ge at 2.298, 1 Ni at 2.583, 2 Ni at 2.735", "bader_charge_e": -0.15}], "structure": {"cell_ang": [[6.907, 0.0, 0.0], [0.0, 7.86, 0.0], [0.0, 0.0, 29.0]], "atoms_ang": ["Ge -2.559 4.323 9.408", "Ge 0.832 4.323 9.408", "Ge -0.864 -5.339 6.345", "Ge 2.590 -1.411 10.169", "Ge -0.864 -1.678 6.916", "Ge 2.590 -2.624 7.160", "Ni -2.193 -3.531 7.141", "Ni 0.466 -3.531 7.141", "Ni -0.864 0.493 7.418", "Ni 2.590 4.112 11.022", "Ni -2.691 -1.227 8.505", "Ni 0.963 -1.227 8.505", "Ni -0.864 2.737 8.699", "Ni 2.590 2.896 8.562", "Ge -2.765 1.132 8.543", "Ge 1.038 1.132 8.543", "Ge -2.590 7.920 13.267", "Ge 0.863 7.920 13.267", "Ge -0.864 -1.410 10.099", "Ge 2.590 2.161 14.080", "Ge -0.864 1.723 10.817", "Ge 2.590 1.789 10.815", "Ni -2.607 0.122 10.937", "Ni 0.879 0.122 10.937", "Ni -0.864 4.054 11.043", "Ni 2.590 7.674 14.900", "Ni -2.579 2.396 12.446", "Ni 0.851 2.396 12.446", "Ni -0.864 6.375 12.489", "Ni 2.590 6.375 12.489", "Ge -2.590 4.727 12.592", "Ge 0.863 4.727 12.592", "Ge -2.574 11.509 17.204", "Ge 0.847 11.509 17.204", "Ge -0.864 2.161 14.080", "Ge 2.590 5.739 17.989", "Ge -0.864 5.354 14.756", "Ge 2.590 5.354 14.756", "Ni -2.590 3.706 14.858", "Ni 0.863 3.706 14.858", "Ni -0.864 7.674 14.900", "Ni 2.590 11.298 18.832", "Ni -2.590 5.995 16.362", "Ni 0.863 5.995 16.362", "Ni -0.864 9.963 16.404", "Ni 2.590 9.963 16.404", "Ge -2.590 8.315 16.507", "Ge 0.863 8.315 16.507", "Ge -2.246 15.153 21.130", "Ge 0.519 15.153 21.130", "Ge -0.864 5.737 17.980", "Ge 2.590 10.347 21.736", "Ge -0.864 8.925 18.662", "Ge 2.590 8.977 18.684", "Ni -2.606 7.290 18.746", "Ni 0.878 7.290 18.746", "Ni -0.864 11.243 18.876", "Ni 2.590 15.990 20.961", "Ni -2.530 9.613 20.181", "Ni 0.803 9.613 20.181", "Ni -0.864 13.501 20.259", "Ni 2.590 13.575 20.271", "Ge -2.602 11.960 20.483", "Ge 0.874 11.960 20.483"]}}, "run_times": ["r²SCAN relaxation of the crystal, in VASP (8 atoms): 1,805 s on 32 vCPUs (AMD EPYC).", "a search of cuts and their faces on the learned potential PET-MAD (32 atoms): 378 s on 16 vCPUs (Intel Xeon).", "r²SCAN relaxation of a slab, in VASP, 14 runs (32 to 64 atoms): 2,246 to 22,758 s each on 32 vCPUs (AMD EPYC, Intel Xeon).", "r²SCAN trial of moments, in VASP, 2 runs (32 to 64 atoms): 3,607 to 23,909 s each on 32 vCPUs (AMD EPYC, Intel Xeon).", "r²SCAN relaxation of a slab, from a shake, in VASP (32 atoms): 3,736 s on 32 vCPUs (AMD EPYC).", "r²SCAN single point of a slab, in VASP, 6 runs (32 to 64 atoms): 970 to 19,706 s each on 32 vCPUs (AMD EPYC, Intel Xeon).", "r²SCAN single point of the closed cell, in VASP (32 atoms): 2,117 s on 32 vCPUs (AMD EPYC).", "r²SCAN single point of a partly opened cut, in VASP, 10 runs (32 atoms): 1,442 to 3,344 s each on 32 vCPUs (AMD EPYC, Intel Xeon).", "PBEsol relaxation of the crystal, in VASP (8 atoms): 539 s on 32 vCPUs (AMD EPYC).", "PBEsol single point of the closed cell, in VASP (32 atoms): 1,061 s on 32 vCPUs (AMD EPYC).", "PBEsol single point of a slab, in VASP, 4 runs (32 to 64 atoms): 1,427 to 14,468 s each on 32 vCPUs (AMD EPYC, Intel Xeon).", "PBEsol single point of a partly opened cut, in VASP (32 atoms): 1,640 s on 32 vCPUs (AMD EPYC).", "RPBE relaxation of the crystal, in VASP (8 atoms): 363 s on 32 vCPUs (AMD EPYC).", "RPBE single point of the closed cell, in VASP (32 atoms): 1,112 s on 32 vCPUs (AMD EPYC).", "RPBE single point of a slab, in VASP, 4 runs (32 to 64 atoms): 1,337 to 15,125 s each on 32 vCPUs (AMD EPYC, Intel Xeon).", "RPBE single point of a partly opened cut, in VASP (32 atoms): 1,384 s on 32 vCPUs (AMD EPYC).", "r²SCAN+rVV10 single point of the closed cell, in VASP (32 atoms): 1,142 s on 32 vCPUs (Intel Xeon).", "r²SCAN+rVV10 single point of a slab, in VASP, 4 runs (32 to 64 atoms): 1,864 to 13,010 s each on 32 vCPUs (AMD EPYC, Intel Xeon).", "r²SCAN+rVV10 single point of a partly opened cut, in VASP (32 atoms): 1,367 s on 32 vCPUs (AMD EPYC).", "a search of faces in a wider cell on the learned potential PET-MAD, 6 runs (64 atoms): 594 to 1,958 s each on 16 vCPUs (AMD EPYC, Intel Xeon).", "r²SCAN phonons and stiffness of the unstrained crystal, in VASP (32 atoms): 21,262 s on 32 vCPUs (Intel Xeon)."]}